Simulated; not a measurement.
{"formula": "Mg2Mn3O7", "space_group": "P-1", "property": "altermagnetism and spin splitting", "method": {"name": "r²SCAN+U (U = 1.7 eV on Mn)", "program": "dft", "known_error": "Its classing of a given order agreed with a second analysis for all 137 antiferromagnets in our tests, so it is as sure as the calculated order and structure."}, "notes": ["The remaining notes are on the crystal's structure and ground state.", "In our tests on oxides, the gap in r²SCAN with a U missed measured ones by 0.5 eV on average, and was about as often too wide as too narrow.", "r²SCAN+U can choose the wrong magnetic order, or give one to a crystal that really has none."], "values": {"is_altermagnet": false, "largest_spin_moment_within_a_sphere_μB": 3.25}, "structure": {"cell": {"a": 6.024, "b": 6.471, "c": 7.727, "alpha": 114.34, "beta": 98.19, "gamma": 104.45}, "sites": [["Mg", "2i", 0.1606, 0.1617, 0.4363], ["Mg", "2i", 0.3215, 0.1939, 0.0334], ["Mn", "2i", 0.0792, 0.5831, 0.7264], ["Mn", "2i", 0.2238, 0.7142, 0.1433], ["Mn", "2i", 0.3588, 0.86, 0.5786], ["O", "2i", 0.0837, 0.7969, 0.3769], ["O", "2i", 0.0994, 0.3754, 0.0888], ["O", "2i", 0.168, 0.9243, 0.7561], ["O", "2i", 0.2299, 0.5241, 0.5181], ["O", "2i", 0.3498, 0.6372, 0.9328], ["O", "2i", 0.352, 0.0658, 0.2319], ["O", "2i", 0.463, 0.1818, 0.6137]], "relaxed_in": "r²SCAN+U (U = 1.7 eV on Mn)", "starting_structure": "a calculated one from the Materials Project"}, "ground_state": {"method": "r²SCAN+U", "program": "dft", "energy_above_hull_meV_per_atom": 51, "magnetic_order": "antiferromagnetic"}, "notes_on_the_results": {"notes": ["In the calculated order, spins are opposed in all of the Mn1–Mn3 pairs at 2.84 Å and in all of the Mn1–Mn2 pairs at 2.90 Å. An element's sites are numbered as they come in the structure. The real crystal's pattern can be another.", "It isn't an altermagnet, since a translation takes one spin's atoms to the other's, which makes the two spins' bands the same at every k-point. None of the orders that were searched is one."]}}